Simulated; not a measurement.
{"formula": "Ti2Ni2Sb", "space_group": "P4/mbm", "property": "Mössbauer parameters", "of": {"nucleus": "121Sb"}, "method": {"name": "r²SCAN", "program": "dft", "known_error": "In our tests its isomer shifts missed 16 measured ones by 0.5 mm/s on average, and its quadrupole couplings missed 83 measured ones of various elements, three of them Sb's, by 10% in the median."}, "notes": ["The parameters are for atoms at rest. Velocities are for the γ ray of 37.13 keV. The coupling is eQVzz, for the ground level's tabulated quadrupole moment Q of −543 mb (Stone, IAEA, INDC(NDS)-0833, 2021).", "The isomer shift is against InSb, from the density at the nucleus by a straight line that is fitted to the measured shifts of 16 sites. In our tests that line put InSb itself at +0.47 mm/s, and not at zero. How well it ranks similar crystals hasn't been tested.", "Spin–orbit coupling is left out, which can move the gradients at and beside Sb. In our tests it moved some heavy elements' by next to nothing, and Bi's in Bi₂Se₃ by over half."], "structure": {"cell": {"a": 6.604, "c": 3.411}, "sites": [["Ti", "4g", 0.1649, 0.6649, 0], ["Ni", "4h", 0.3731, 0.8731, 0.5], ["Sb", "2b", 0, 0, 0.5]], "relaxed_in": "r²SCAN", "starting_structure": "a calculated one from the Alexandria database"}, "values": {"sites": {"Sb": {"isomer_shift_mm_per_s": 2.6, "quadrupole_coupling_mm_per_s": -0.82, "Vzz_1e21_V_per_m2": 1.87, "asymmetry": 0, "Vzz_axis": "along c"}}}, "ground_state": {"method": "r²SCAN", "program": "dft", "energy_above_hull_meV_per_atom": 102, "magnetic_order": "none"}, "notes_on_the_results": {"notes": ["By Löwdin's projections, Sb's valence shell holds 1.56 s and 3.82 p electrons, of which the p orbital along the axis of Vzz holds 1.24 electrons, and the two across it 1.29 each on average. These counts move charge from anions to cations, so they compare only between sites with like neighbours, and to about 0.03 electron. In our tests an imbalance of under 0.2 electron followed the gradient poorly. In a few test crystals an s electron was worth about −19 mm/s of shift, and a p electron +1."]}, "run_times": {"this_property": ["r²SCAN single point with electric field gradients (10 atoms, 2,592 k-points): 41 s on 16 vCPUs (Intel Xeon).", "r²SCAN single point with electric field gradients (10 atoms, 1,200 k-points): 64 s on 4 vCPUs (Intel Xeon).", "r²SCAN single point (10 atoms, 576 k-points): 47 s on 4 vCPUs (Intel Xeon).", "Together these used 18 vCPU-minutes."]}}